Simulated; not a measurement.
{"formula": "W3FeB4", "space_group": "Pmm2", "property": "magnetic ground state among collinear orders", "method": {"name": "r²SCAN", "program": "dft", "known_error": "On metals of V to Ni other than oxides and halides in our tests, it told rightly whether a magnet has a net moment or is an antiferromagnet in 82 of 96, made strong magnets' net moments 14% too large on average, and gave moments to 13 of 22 that have no magnetic order. Its competing phases and elements may have used any of our builds. Put on one zero, their energies agreed within 0.13 meV per atom in nine of ten, but about one magnetic run in fifty ended in another state."}, "notes": ["The moments are spins alone, and a site's is that within a sphere whose radius is about 0.4 of its atom's shortest bond.", "The values with spin–orbit coupling rest on a further run, with no atom moved and the spins started along c. All the others leave it out.", "r²SCAN puts the magnetic metals Cr, Fe and Co too low in energy beside many of their compounds, so one that has been made can seem unstable, most of all where that element is among its competing phases.", "Plain r²SCAN's moments in the antiferromagnetic metals that we tested were about right where the measured ones are large, but 1 to 2 μB too high where those are about 2 μB or less. Plain r²SCAN also gives moments, small or large, to many metals that have no magnetic order."], "caution": "Some of these results are doubtful; see the notes after them.", "values": {"magnetic_order": "antiferromagnetic", "kind_of_order_is_decided_in_this_method": true, "net_moment_μB_per_formula_unit": 0.0, "site_moments_μB": {"Fe": [2.42, -2.42]}, "with_spin_orbit": {"sizes_of_spin_moments_μB": {"Fe": 2.41}}, "without_it_on_the_same_k_points": {"sizes_of_spin_moments_μB": {"Fe": 2.42}}, "list_of_orders": [{"order": "spins opposed in none of the Fe–Fe pairs at 3.07 Å, none at 3.13 Å and all at 8.24 Å", "energy_meV_per_magnetic_atom": -7.9}, {"order": "the ground state's order (spins opposed in all of the Fe–Fe pairs at 3.07 Å, all at 3.13 Å and none at 8.24 Å)", "energy_meV_per_magnetic_atom": -5.9}, {"order": "spins opposed in none of the Fe–Fe pairs at 3.07 Å, none at 3.13 Å and half at 8.24 Å", "energy_meV_per_magnetic_atom": -5.2}, {"order": "parallel spins", "energy_meV_per_magnetic_atom": 0}]}, "structure": {"cell": {"a": 3.057, "b": 3.142, "c": 8.255}, "sites": [["W", "1a", 0, 0, 0], ["W", "1b", 0, 0.5, 0.4883], ["W", "1c", 0.5, 0, 0.7021], ["Fe", "1d", 0.5, 0.5, 0.209], ["B", "1a", 0, 0, 0.2765], ["B", "1b", 0, 0.5, 0.792], ["B", "1c", 0.5, 0, 0.3999], ["B", "1d", 0.5, 0.5, 0.9176]], "relaxed_in": "r²SCAN", "starting_structure": "a guess, made by putting other elements into another crystal's structure, and relaxing or resizing it with learned potentials"}, "ground_state": {"method": "r²SCAN", "program": "dft", "energy_above_hull_meV_per_atom": 48}, "notes_on_the_results": {"notes": ["By their coarse meshes of k-points, the list's energies can be several meV off.", "Spins are opposed in all of the Fe–Fe pairs at 3.06 Å and in all at 3.14 Å. The spins form alternating (110) layers, 2.2 Å apart.", "This is the lowest state found from 18 collinear starts. The list's distances and energies, per Fe, are from rougher runs with fewer k-points, on the structure relaxed from parallel spins. With the two compared states relaxed and with the full k-points, this state lies 16.2 meV per Fe below parallel spins. The order that is lowest in the list has no final run to set against this one, so the pattern of the opposed spins is in doubt. The list leaves out further states, from +3.6 up."]}}